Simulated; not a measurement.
{"formula": "Y2Se3", "space_group": "Fddd", "property": "point defect", "of": {"defect": "La on Y's site", "site": ["Y", "16g", 0.125, 0.125, 0.3779]}, "method": {"name": "r²SCAN+rVV10 supercell at one k-point, searched from several starting structures in PBEsol, corrected for its size, and set against HSE06's band edges", "program": "VASP 6.6.1, with our DFT code for the band edges and the permittivity, and pydefect 0.10.1 for the correction"}, "notes": ["Charges from +2 to −2 were calculated, in a supercell of 60 atoms whose images lie 11.5 Å apart. There, at one mean-value k-point, away from Γ, VASP relaxed 17 defect structures with PBEsol, and then, with r²SCAN+rVV10, the best at each charge that the defect held. A relaxation stops, often at its first step in the second functional, once it is predicted to gain under 4 meV more in the first or 8 meV in the second, and that gain is counted. One that runs out of steps may have up to 50 meV left. The size correction (after Kumagai and Oba) uses a static permittivity of 14.3 to 15.1 by axis. Of two sites it is on the one that is lowest at a charge of 0, by 0.16 eV in PBEsol. Its other charges were started only there, and on another site its levels may differ.", "Where La has a partly filled d or f shell, its levels are less sure, since r²SCAN misplaces such a shell.", "An electron that might trap itself beside it wasn't sought. Only the nearest neighbours are listed, so longer bonds may be left out.", "The remaining notes are on the crystal's structure and ground state.", "The gap in r²SCAN+rVV10 is typically 20 to 30% too narrow, by our tests."], "caution": "Some of these results are doubtful; see the notes after them.", "structure": {"origin_choice": 2, "cell": {"a": 8.176, "b": 11.46, "c": 24.404}, "sites": [["Y", "16g", 0.125, 0.125, 0.0409], ["Y", "16g", 0.125, 0.125, 0.3779], ["Se", "16e", 0.368, 0.125, 0.125], ["Se", "32h", 0.1178, 0.3729, 0.2063]], "relaxed_in": "r²SCAN+rVV10", "starting_structure": "a calculated one from the Materials Project"}, "values": {"host_band_gap_eV": 2.07, "stable_charges": [0], "transition_levels": [], "formation_energy_with_fermi_level_at_valence_band_top_eV": {"0": 0.58}, "formation_energy_with_fermi_level_in_mid_gap_eV": 0.58, "growth_for_these_energies": {"favours_the_defect": "most", "chemical_potentials_from_elements_at_0_K_eV": {"La": -2.42, "Y": -1.83}, "in_equilibrium_with": ["solid LaY₃Se₆ (structure by analogy)"]}}, "ground_state": {"method": "r²SCAN+rVV10", "program": "our DFT code", "energy_above_hull_meV_per_atom": 0, "magnetic_order": "none"}, "notes_on_the_results": {"notes": ["Aligned by the mean electrostatic potential, HSE06's valence-band top lies 0.26 eV below r²SCAN+rVV10's, and its conduction-band bottom 0.16 eV above r²SCAN+rVV10's, whose gap is 1.65 eV with the supercell's settings. Unless it is said below, a deep level stays put while those edges move, so its depth changes by that edge's shift.", "The defect is neutral at every Fermi level, with no level in the gap.", "At a charge of 0, it has 6 Se at 2.93 to 2.99 Å, where Y had 6 Se at 2.86 Å.", "With the Fermi level at the valence-band top, the formation energy is 1.93 eV at a charge of +2. By these runs that charge is never stable, and in a larger cell the defect may not keep it."], "on_the_method": {"known_error": "This sort of defect wasn't checked systematically, but donors' levels deeper than 0.1 eV were 0.4 eV from measured ones on average, and anion vacancies' 0.6 eV; formation energies were 0.5 eV off for Schottky and Frenkel pairs, nearly all in halides, and a like calculation of neutral oxygen vacancies was 0.8 eV off."}}, "run_times": {"this_property": ["Our DFT code, r²SCAN single point (20 atoms, 25 k-points): 19 s on 4 vCPUs (AMD EPYC).", "Our DFT code, r²SCAN single point (20 atoms, 96 k-points): 13 s on 16 vCPUs (AMD EPYC).", "Our DFT code, r²SCAN single point with band energies (20 atoms, 25 k-points, bands at 33 k-points): 14 s on 16 vCPUs (AMD EPYC).", "Our DFT code, r²SCAN single point with band energies (20 atoms, 25 k-points, bands at 8 k-points): 22 s on 4 vCPUs (AMD EPYC).", "Our DFT code, HSE06 single point with band energies (20 atoms, 25 k-points, bands at 1 k-point): 2.8 min on 32 vCPUs (AMD EPYC).", "Our DFT code, r²SCAN single point with band energies (20 atoms, 32 k-points, bands at 4 k-points): 20 s on 4 vCPUs (AMD EPYC).", "Our DFT code, r²SCAN DFPT Γ-point phonons, permittivity and Born charges with their ground state (20 atoms, 32 k-points, further k-points of its own for the field's response): 2.4 min on 16 vCPUs (AMD EPYC).", "pydefect, finite-size charge corrections, 19 runs: 2 to 4 s each on 4 vCPUs (AMD EPYC), summing to 52 s.", "Its runs, timed or not, include those on the perfect crystal, and any on an element, but not those behind its hull of competing phases."]}}